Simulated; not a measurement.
{"formula": "TlPuSbO6", "space_group": "Cm", "property": "band gap", "method": {"name": "HSE06, without phonons or spin–orbit coupling", "program": "dft", "known_error": "We have no test on such magnets, and in our tests on four magnetic dioxides of actinides HSE06 missed the measured gap by 0.3 eV on average."}, "notes": ["The least direct gap is taken within one spin.", "Spin–orbit coupling, which is left out, splits a partly filled f shell, and may change this gap markedly.", "Coordinates of k are in the reciprocal axes of the conventional cell.", "The remaining notes are on the crystal's structure and ground state.", "A partly filled 5f shell has several states in r²SCAN, and a calculation can end in one that is up to 0.1 eV per atom above the lowest, with another gap and another ranking of the magnetic orders. An order of the 5f electrons can distort a crystal far more here than it really does: in our tests it strained a cubic one by 3.5%.", "r²SCAN puts the filled 5f levels of plutonium too high and the empty ones too low, so the real gap may be much wider than r²SCAN's, as it was by 1.5 to 2 eV in our tests of three dioxides.", "r²SCAN can choose the wrong magnetic order, or give one to a crystal that really has none."], "caution": "The crystal's structure or ground state is in some doubt; see the notes after the results.", "values": {"band_gap_eV": 2.01, "gap_type": "indirect", "valence_top_at": "zone-boundary point k = (0, 0, 0.5)", "conduction_bottom_at": "zone-boundary point k = (1, 0, 0)", "least_direct_gap_eV": 2.11, "least_direct_gap_at": "zone-boundary point k = (1, 0, 0)", "band_gap_with_spin_orbit_eV": null}, "structure": {"cell": {"a": 13.295, "b": 7.337, "c": 7.889, "beta": 125.81}, "sites": [["Tl", "2a", 0, 0, 0], ["Tl", "2a", 0.2203, 0, 0.7255], ["Pu", "2a", 0.5561, 0, 0.4277], ["Pu", "2a", 0.5592, 0, 0.9296], ["Sb", "4b", 0.308, 0.252, 0.428], ["O", "2a", 0.2409, 0, 0.3781], ["O", "2a", 0.4946, 0, 0.0926], ["O", "2a", 0.6194, 0, 0.7625], ["O", "2a", 0.8743, 0, 0.499], ["O", "4b", 0.1774, 0.3111, 0.481], ["O", "4b", 0.1873, 0.2953, 0.1314], ["O", "4b", 0.4194, 0.1957, 0.727], ["O", "4b", 0.4371, 0.1883, 0.3797]], "relaxed_in": "r²SCAN", "starting_structure": "a calculated one from the Alexandria database"}, "ground_state": {"method": "r²SCAN", "program": "dft", "energy_above_hull_meV_per_atom": 135, "band_gap_eV": 0.65, "band_gap_with_spin_orbit_eV": 0.49, "magnetic_order": "ferromagnetic"}, "notes_on_the_results": {"notes": ["Both edges belong to the majority spin.", "HSE06 with spin–orbit coupling isn't set up here for magnets. The change that the coupling makes in r²SCAN would leave a gap of 1.84 eV, but what it does to this partly filled shell there needn't hold in HSE06.", "The remaining notes are on the crystal's structure and ground state.", "The crystal's relaxation began in space group Imma with 18 atoms in the primitive cell, and didn't keep that symmetry.", "The ground state's moments on plutonium are the spins alone, without the orbital moments that spin–orbit coupling brings. The real moments on plutonium, and their order, may be quite different, or they may vanish."]}, "run_times": {"this_property": ["HSE06 single point with band energies, 2 runs (18 atoms, 3×3×3 k-mesh, bands at 7 k-points, spin-polarised): 6.9 to 8.6 min each on 16 vCPUs (Intel Xeon).", "PBEsol+U single point, 2 runs (18 atoms, 2×2×2 k-mesh, spin-polarised): 21 to 29 s each on 4 vCPUs (Intel Xeon).", "PBEsol+U search for the lowest filling of the orbitals (18 atoms, 2×2×2 k-mesh, spin-polarised, light settings): 2.1 min on 4 vCPUs (Intel Xeon).", "Together these used 4.3 vCPU-hours."]}}